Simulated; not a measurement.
{"formula": "NbO2", "space_group": "I4_1/a", "property": "infrared spectrum", "method": {"name": "r²SCAN, from the harmonic vibrations at Γ and the Born charges", "program": "dft", "known_error": "In our tests of r²SCAN on 200 measured infrared and Raman lines of 41 crystals, half of the frequencies were within 1.6% and nine in ten within 7%, soft ones worst, but no intensity was compared with a measurement."}, "notes": ["By symmetry, the optical modes are 18Ag + 18Bg + 18Eg, seen in Raman spectra alone; 17Au + 17Eu, seen in infrared spectra alone; and 18Bu, seen in neither.", "The lines are at their harmonic, transverse frequencies. Stability away from Γ wasn't calculated. Only some are described one by one, mostly the strongest. Intensities are areas, averaged over directions and for a mole of the formula as it's written. A relative one has the largest as 100, and is null where symmetry forbids the line. Brackets give the direction of the field that is absorbed. Only the main shares of the kinetic energy are given. A line with no motion named may still stretch bonds."], "structure": {"origin_choice": 2, "cell": {"a": 13.728, "c": 5.99}, "sites": [["Nb", "16f", 0.1139, 0.1244, 0.4736], ["Nb", "16f", 0.1251, 0.3845, 0.2206], ["O", "16f", 0.0127, 0.3742, 0.9897], ["O", "16f", 0.0259, 0.3757, 0.5032], ["O", "16f", 0.1251, 0.0129, 0.2572], ["O", "16f", 0.125, 0.0238, 0.7486]], "relaxed_in": "r²SCAN", "starting_structure": "a measured one from the Crystallography Open Database"}, "values": {"infrared_active_lines": 34, "strongest_line_cm-1": 563, "its_intensity_km_per_mol": 1903, "total_intensity_km_per_mol": 4481, "highest_polar_longitudinal_frequency_cm-1": 767, "lines": [{"frequency_cm-1": 72, "symmetry": "Ag", "relative_intensity": null, "raman_active": true, "kinetic_energy": "Nb 88%"}, {"frequency_cm-1": 146, "symmetry": "Eu (⊥ c)", "relative_intensity": 13, "raman_active": false, "kinetic_energy": "Nb 68%, O 32%"}, {"frequency_cm-1": 222, "symmetry": "Eu (⊥ c)", "relative_intensity": 25, "raman_active": false, "kinetic_energy": "O 80%, Nb 20%"}, {"frequency_cm-1": 236, "symmetry": "Eu (⊥ c)", "relative_intensity": 13, "raman_active": false, "kinetic_energy": "O 92%"}, {"frequency_cm-1": 275, "symmetry": "Eu (⊥ c)", "relative_intensity": 10, "raman_active": false, "kinetic_energy": "O 84%, Nb 16%"}, {"frequency_cm-1": 307, "symmetry": "Au (∥ c)", "relative_intensity": 29, "raman_active": false, "kinetic_energy": "O 69%, Nb 31%", "motion": "stretches Nb–O"}, {"frequency_cm-1": 563, "symmetry": "Eu (⊥ c)", "relative_intensity": 100, "raman_active": false, "kinetic_energy": "O 93%", "motion": "stretches Nb–O"}, {"frequency_cm-1": 580, "symmetry": "Eu (⊥ c)", "relative_intensity": 11, "raman_active": false, "kinetic_energy": "O 94%", "motion": "stretches Nb–O"}, {"frequency_cm-1": 700, "symmetry": "Eu (⊥ c)", "relative_intensity": 8, "raman_active": false, "kinetic_energy": "O 95%", "motion": "stretches Nb–O"}, {"frequency_cm-1": 777, "symmetry": "Bg", "relative_intensity": null, "raman_active": true, "kinetic_energy": "O 99%", "motion": "stretches Nb–O"}], "all_absorbing_lines_cm-1": [99, 109, 146, 167, 178, 205, 219, 222, 224, 236, 261, 275, 285, 296, 307, 308, 324, 346, 355, 376, 387, 408, 428, 434, 453, 459, 563, 563, 580, 616, 693, 700, 750, 761], "their_relative_intensities": [0, 0, 13, 0, 0, 0, 0, 25, 0, 13, 1, 10, 1, 1, 29, 0, 4, 0, 1, 0, 1, 0, 0, 1, 0, 1, 0, 100, 11, 4, 7, 8, 1, 2]}, "ground_state": {"method": "r²SCAN", "program": "dft", "energy_above_hull_meV_per_atom": 0, "magnetic_order": "none"}, "notes_on_the_results": {"notes": ["The Born charges, as means over directions and each element's atoms, are 5.11 for Nb and −2.56 for O.", "The remaining notes are on the crystal's structure and ground state.", "At its size, the gap in r²SCAN is typically 20 to 40% too narrow, by our tests, and can be under half the real one."]}, "run_times": {"this_property": ["r²SCAN DFPT Γ-point phonons, permittivity and Born charges with their ground state (48 atoms, 81 k-points, 160-point k-mesh for the field's response in a reduced basis): 36 min on 32 vCPUs (AMD EPYC)."]}}